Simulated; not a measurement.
{"formula": "C14H8Cl2CuO4", "space_group": "P2_1/c", "property": "band gap", "method": {"name": "HSE06, without phonons or spin–orbit coupling", "program": "dft", "known_error": "In our tests on nine magnetic oxides of copper, HSE06's gap was always wider than the measured one, by 1.4 eV on average."}, "notes": ["Excitations within a partly filled d shell can absorb light far below this gap.", "Coordinates of k are in the reciprocal axes of the conventional cell.", "The remaining notes are on the crystal's structure and ground state.", "r²SCAN binds monovalent Cu in oxides too weakly against divalent Cu and the metal, by about 0.1 eV for each Cu atom in our test against measurement. So it makes Cu₂O unstable against CuO and Cu, though the real one is stable. r²SCAN binds monovalent Cu in halides too weakly against divalent Cu and the metal, by 0.3 to 0.5 eV for each Cu atom in our tests against measurement. So it makes the real CuCl, CuBr and CuI unstable, and halides with less Cu too stable.", "r²SCAN+rVV10 can choose the wrong magnetic order, or give one to a crystal that really has none."], "values": {"band_gap_eV": 2.75, "gap_type": "indirect, but nearly direct", "valence_top_at": "Γ", "conduction_bottom_at": "zone-boundary point k = (0.5, 0, −0.5)", "least_direct_gap_eV": 2.76, "least_direct_gap_at": "Γ", "sizes_of_the_largest_moments_within_atomic_spheres_μB": {"Cu": 0.73}}, "structure": {"cell": {"a": 13.704, "b": 3.746, "c": 12.273, "beta": 103.59}, "sites": [["Cu", "2a", 0, 0, 0], ["H", "4e", 0.1018, -0.0012, 0.735], ["H", "4e", 0.2497, 0.2089, 0.2466], ["H", "4e", 0.2693, 0.6732, 0.1377], ["H", "4e", 0.4067, 0.6834, 0.5474], ["C", "4e", 0.0968, 0.0732, 0.8199], ["C", "4e", 0.1766, 0.2185, 0.3838], ["C", "4e", 0.18, 0.1108, 0.4965], ["C", "4e", 0.2552, 0.1272, 0.3325], ["C", "4e", 0.2656, 0.5851, 0.0528], ["C", "4e", 0.3366, 0.56, 0.8912], ["C", "4e", 0.3423, 0.666, 0.0022], ["O", "4e", 0.0216, 0.5362, 0.3515], ["O", "4e", 0.1102, 0.1806, 0.5488], ["Cl", "4e", 0.4326, 0.6796, 0.8275]], "relaxed_in": "r²SCAN+rVV10", "starting_structure": "a measured one from the Crystallography Open Database"}, "ground_state": {"method": "r²SCAN+rVV10", "program": "dft", "energy_above_hull_meV_per_atom": 288, "band_gap_eV": 1.54, "magnetic_order": "antiferromagnetic"}, "run_times": {"this_property": ["HSE06 single point with band energies (58 atoms, 18 k-points, bands at 6 k-points, spin-polarised): 3.0 min on 32 vCPUs (Intel Xeon)."]}}